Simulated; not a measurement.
{"reaction": "GeCl4(PMe3) → GeCl4 + PMe3", "what": "Loss of PMe3 from tetrachloro(trimethylphosphine)germanium as a neutral molecule, in the gas", "ligands": {"PMe3": "trimethylphosphine"}, "about": "Each species is calculated as one uncharged molecule in vacuum, in its lowest form found, whatever its form in a real solid, liquid or vapour. Molecules are chosen to fill series, and some have never been made.", "series": ["Loss of PMe3 from MCl4(PMe3) as a neutral molecule, in the gas", "Loss of L from GeCl4L as a neutral molecule, in the gas"], "method": {"program": "The DFT code, in Gaussian basis sets, with all electrons and scalar relativity (X2C).", "structures": "Shapes, conformers and spins were searched with the learned potential OrbMol-v2. The lowest few of each spin were then relaxed in PBE0-D3(BJ), which also gave the harmonic vibrations. That used x2c-TZVPPall on C and H, and the energies' basis on other atoms.", "energies": "Single points on those structures, each with a search for lower electronic states, in x2c-TZVPPall (quadruple zeta from K on) with added diffuse functions, and with no counterpoise correction. Open shells are unrestricted, and so is a singlet where that lowers it. Each species has the spin that is lowest in ωB97M-V, which is the main method. ωB97M(2) is a double hybrid.", "CCSD(T)": "On restricted Hartree–Fock orbitals, in x2c-TZVPPall, plus MP2's change on going to x2c-QZVPPall with added diffuse functions. Hf to Hg instead have cc-pwCVTZ-PP and cc-pwCVQZ-PP, with core potentials. The valence is correlated, with any shells just under it, and the rest is frozen. It isn't extrapolated to a complete basis.", "thermal_terms": "An ideal gas at 1 bar, of rigid rotors with PBE0-D3(BJ)'s unscaled harmonic vibrations. The entropy of modes under about 100 cm⁻¹ is damped by Grimme's formula. Only one conformer counts, so entropies and free energies of floppy molecules are rough. All the methods share these terms, and the spin–orbit shift.", "charges_and_bond_orders": "Intrinsic charges and spin populations come from the DFT code's own form of intrinsic atomic orbitals, and bond orders are Wiberg–Mayer indices in similar orbitals.", "spin_orbit_coupling": "Only degenerate radicals' first-order lowering is counted, from their PBE0 orbitals, or for a free atom from the DFT code's built-in PBE atom."}, "check_against_measurements": "This reaction counts as unchecked, as the check had too few cases like it. On 25 measured binding enthalpies of neutral ligands (mostly CO on transition metals, and amines and ethers on group 13), ωB97M-V is off by a mean of 13 kJ/mol (12%), and misses the marks that were set beforehand.", "check_of_the_search": "Of 139 random reactions that were searched again, with 2.5 times the effort and other random starts, 0 of 263 species and 2 of 32 saddles came out over 4 kJ/mol lower. The largest fall in a barrier was 41 kJ/mol (13%). The reaction enthalpies moved by a mean of 0.1 kJ/mol (0.04%). That leaves out 1 whose repeat hadn't ended.", "products_less_reactants": {"enthalpy_at_298_K_kJ_per_mol": {"ωB97M-V": 31.0, "PBE0-D3(BJ)": 47.9, "r²SCAN-D4": 44.2, "ωB97M(2)": 28.1, "CCSD(T)": 25.1}, "agreement": "The 5 values agree on its sign. They span 23 kJ/mol, or 74% of ωB97M-V's.", "its_parts_kJ_per_mol": {"ωB97M-V electronic energy": 38.0, "spin–orbit shift": 0.0, "PBE0-D3(BJ) zero-point energy": -5.3, "heating to 298 K": -1.7}, "PBE0-D3(BJ)_entropy_at_298_K_J_per_mol_K": 158, "ωB97M-V_Gibbs_energy_at_1_bar_kJ_per_mol": {"298 K": -16, "500 K": -50, "700 K": -84}, "D3(BJ)_dispersion's_part_of_PBE0's_value_kJ_per_mol": 27.7}, "the_broken_bond_in_PBE0-D3(BJ)": {"ligand": "PMe3", "distances_Å": {"Ge–P": 2.446}, "bond_order": 0.61, "relaxed_force_constant_N_per_m": 91, "ligand's_intrinsic_charge_e": 0.53, "ligand's_Bader_charge_e": 0.37, "electronic_energy_to_part_the_unrelaxed_fragments_kJ_per_mol": 181, "their_relaxation_afterwards_kJ_per_mol": {"the rest": -105, "the ligand": -22}}, "ceilings_on_the_rate": {"method": "A rough ceiling, as no path was searched: the equilibrium constant, times the rate at which the two products would rejoin if every collision of hard spheres 5 Å across did so, and at most kT/h. A barrier to rejoining, a change of spin or the need to line up makes the real rate lower, perhaps by powers of ten. It's the forward rate alone, in the high-pressure limit, so a small molecule at a reactor's pressure can be far slower, and a surface far faster. The rates aren't checked against measurements, and an error of 10 kJ/mol changes one 8-fold at 300 °C. The methods share their entropies, whose error can be tenfold too, and isn't in the spread.", "200 °C": {"log10_of_the_rate_per_s": {"ωB97M-V": 13.0, "PBE0-D3(BJ)": 12.9, "r²SCAN-D4": 13.0, "ωB97M(2)": 13.0, "CCSD(T)": 13.0}, "spread_across_methods_in_powers_of_ten": 0.1, "at the cap that kT/h sets": ["ωB97M-V", "r²SCAN-D4", "ωB97M(2)", "CCSD(T)"]}, "300 °C": "In every method it's at the cap that kT/h sets, 10^13.1 per s, so the energies don't limit it.", "400 °C": "In every method it's at the cap that kT/h sets, 10^13.1 per s, so the energies don't limit it."}, "species": [{"species": "GeCl4(PMe3)", "name": "tetrachloro(trimethylphosphine)germanium", "formula": "C3H9Cl4GeP", "spin": "singlet", "starts_relaxed": {"by the learned potential": 40, "by DFT, until clearly higher": 3}, "in_PBE0-D3(BJ)": {"bonds_to_the_centre": [{"ligand": "Cl", "count": 3, "distances_Å": {"Ge–Cl": 2.204}, "bond_order": 0.74, "relaxed_force_constant_N_per_m": 159, "ligand's_intrinsic_charge_e": -0.36}, {"ligand": "Cl", "count": 1, "distances_Å": {"Ge–Cl": 2.19}, "bond_order": 0.78, "relaxed_force_constant_N_per_m": 191, "ligand's_intrinsic_charge_e": -0.34}, {"ligand": "PMe3", "count": 1, "distances_Å": {"Ge–P": 2.446}, "bond_order": 0.61, "relaxed_force_constant_N_per_m": 91, "ligand's_intrinsic_charge_e": 0.53}], "angles_degrees": {"Cl–Ge–Cl": [94, 119], "Cl–Ge–P": [86, 180]}, "centre's_charge_e": {"intrinsic": 0.88, "Bader": 1.86}, "dipole_moment_D": 8.12, "highest_filled_level_eV": -7.71, "orbital_gap_eV": 5.46, "zero_point_energy_kJ_per_mol": 315.7, "entropy_at_298_K_J_per_mol_K": 505, "strongest_harmonic_infrared_bands_[cm⁻¹,km/mol]": [[203, 49], [382, 274], [974, 180], [1309, 42], [1451, 23]], "atoms_Å": "Ge 0.000 0.000 0.000; Cl -2.196 0.189 0.001; Cl 1.163 0.874 -1.655; Cl 0.311 1.705 1.339; Cl 0.963 -1.451 1.352; C -1.349 -3.200 -0.732; P -0.350 -1.903 -1.495; C 1.204 -2.679 -1.992; C -1.198 -1.431 -3.018; H -2.317 -2.783 -0.456; H -0.846 -3.550 0.169; H -1.488 -4.031 -1.425; H 1.013 -3.523 -2.656; H 1.820 -1.939 -2.502; H 1.729 -3.021 -1.101; H -0.603 -0.680 -3.535; H -1.336 -2.301 -3.662; H -2.166 -1.002 -2.764"}}, {"species": "GeCl4", "name": "germanium tetrachloride", "formula": "Cl4Ge", "spin": "singlet", "starts_relaxed": {"by the learned potential": 16, "by DFT, until clearly higher": 3}, "in_PBE0-D3(BJ)": {"bonds_to_the_centre": [{"ligand": "Cl", "count": 4, "distances_Å": {"Ge–Cl": 2.113}, "bond_order": 0.9, "relaxed_force_constant_N_per_m": 276, "ligand's_intrinsic_charge_e": -0.26}], "angles_degrees": {"Cl–Ge–Cl": [109, 110]}, "centre's_charge_e": {"intrinsic": 1.03, "Bader": 1.99}, "dipole_moment_D": 0.0, "highest_filled_level_eV": -9.67, "orbital_gap_eV": 7.15, "zero_point_energy_kJ_per_mol": 15.0, "entropy_at_298_K_J_per_mol_K": 348, "strongest_harmonic_infrared_bands_[cm⁻¹,km/mol]": [[167, 23], [456, 248]], "atoms_Å": "Ge 0.000 0.000 0.000; Cl -0.201 1.581 -1.387; Cl -1.105 0.449 1.744; Cl 2.038 -0.244 0.501; Cl -0.732 -1.786 -0.858"}}, {"species": "PMe3", "name": "trimethylphosphine", "formula": "C3H9P", "smiles": "CP(C)C", "spin": "singlet"}], "run_times": ["search over shapes, conformers and spins, with the learned potential OrbMol-v2, 3 runs (5 to 18 atoms): 17 to 148 s each on 4 vCPUs (AMD EPYC).", "PBE0-D3(BJ) relaxations and vibrations, in the DFT code (18 atoms): 371 s on 8 vCPUs (AMD EPYC).", "single points in four functionals, with PBE0's charges and bond orders, in the DFT code (18 atoms): 155 s on 8 vCPUs (AMD EPYC).", "PBE0-D3(BJ) relaxations and vibrations, in the DFT code, 2 runs (5 to 13 atoms): 23 to 120 s each on 4 vCPUs (AMD EPYC).", "single points in four functionals, with PBE0's charges and bond orders, in the DFT code, 2 runs (5 to 13 atoms): 26 to 56 s each on 4 vCPUs (AMD EPYC).", "CCSD(T) in a triple-zeta basis, and MP2 in a quadruple-zeta one, in the DFT code (18 atoms): 507 s on 32 vCPUs (AMD EPYC).", "CCSD(T) in a triple-zeta basis, and MP2 in a quadruple-zeta one, in the DFT code (5 atoms): 21 s on 8 vCPUs (AMD EPYC).", "CCSD(T) in a triple-zeta basis, and MP2 in a quadruple-zeta one, in the DFT code (13 atoms): 18 s on 16 vCPUs (AMD EPYC).", "PBE0-D3(BJ) single points of the two unrelaxed fragments, in the DFT code (5 atoms): 12 s on 8 vCPUs (AMD EPYC)."]}